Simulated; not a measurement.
{"formula": "K2Ca2(SO4)3", "space_group": "P2_12_12_1", "property": "electric field gradients and quadrupole couplings", "method": {"name": "r²SCAN", "program": "dft", "known_error": "In our tests on 74 crystals, 83 quadrupole couplings of various elements lay typically 10% from the measured ones, and within 25% four times in five, though small ones can be far off."}, "notes": ["The gradients are for atoms at rest. Vzz is the tensor's principal value of largest size. A coupling is the size of eQVzz/h, for the isotope's tabulated quadrupole moment Q (Stone, IAEA, INDC(NDS)-0833, 2021). A site's number counts its element's sites in the structure's order.", "The remaining notes are on the crystal's structure and ground state.", "The gap in r²SCAN is typically 20 to 30% too narrow, by our tests."], "caution": "Some of these results are doubtful; see the notes after them.", "values": {"sites": {"K1": {"Vzz_1e21_V_per_m2": -1.56, "asymmetry": 0.92, "Vzz_axis": "at 51° to its shortest bond (to O)", "isotope": "39K", "quadrupole_coupling_size_MHz": 2.27, "highest_NQR_line_MHz": 1.29}, "K2": {"Vzz_1e21_V_per_m2": 1.18, "asymmetry": 0.53, "Vzz_axis": "towards a neighbouring O", "isotope": "39K", "quadrupole_coupling_size_MHz": 1.71, "highest_NQR_line_MHz": 0.896}, "Ca1": {"Vzz_1e21_V_per_m2": 1.67, "asymmetry": 0.77, "isotope": "43Ca", "quadrupole_coupling_size_MHz": 1.65, "highest_NQR_line_MHz": 0.331}, "Ca2": {"Vzz_1e21_V_per_m2": -1.81, "asymmetry": 0.67, "isotope": "43Ca", "quadrupole_coupling_size_MHz": 1.78, "highest_NQR_line_MHz": 0.364}, "S1": {"Vzz_1e21_V_per_m2": 0.181, "asymmetry": 0.58, "isotope": "33S", "quadrupole_coupling_size_MHz": 0.303, "highest_NQR_line_MHz": 0.16}, "S2": {"Vzz_1e21_V_per_m2": 0.37, "asymmetry": 0.68, "isotope": "33S", "quadrupole_coupling_size_MHz": 0.615, "highest_NQR_line_MHz": 0.33}, "S3": {"Vzz_1e21_V_per_m2": -0.45, "asymmetry": 0.9, "isotope": "33S", "quadrupole_coupling_size_MHz": 0.759, "highest_NQR_line_MHz": 0.427}, "O1": {"Vzz_1e21_V_per_m2": 13.6, "asymmetry": 0.09, "isotope": "17O", "quadrupole_coupling_size_MHz": 8.44, "highest_NQR_line_MHz": 2.53}, "O2": {"Vzz_1e21_V_per_m2": 13.0, "asymmetry": 0.05, "isotope": "17O", "quadrupole_coupling_size_MHz": 8.07, "highest_NQR_line_MHz": 2.42}, "O3": {"Vzz_1e21_V_per_m2": 13.1, "asymmetry": 0.07, "isotope": "17O", "quadrupole_coupling_size_MHz": 8.09, "highest_NQR_line_MHz": 2.43}, "O4": {"Vzz_1e21_V_per_m2": 13.3, "asymmetry": 0.05, "isotope": "17O", "quadrupole_coupling_size_MHz": 8.26, "highest_NQR_line_MHz": 2.48}, "O5": {"Vzz_1e21_V_per_m2": 13.3, "asymmetry": 0.04, "isotope": "17O", "quadrupole_coupling_size_MHz": 8.23, "highest_NQR_line_MHz": 2.47}, "O6": {"Vzz_1e21_V_per_m2": 13.3, "asymmetry": 0.03, "isotope": "17O", "quadrupole_coupling_size_MHz": 8.25, "highest_NQR_line_MHz": 2.48}, "O7": {"Vzz_1e21_V_per_m2": 13.1, "asymmetry": 0.05, "isotope": "17O", "quadrupole_coupling_size_MHz": 8.08, "highest_NQR_line_MHz": 2.42}, "O8": {"Vzz_1e21_V_per_m2": 13.5, "asymmetry": 0.04, "isotope": "17O", "quadrupole_coupling_size_MHz": 8.37, "highest_NQR_line_MHz": 2.51}, "O9": {"Vzz_1e21_V_per_m2": 13.5, "asymmetry": 0.1, "isotope": "17O", "quadrupole_coupling_size_MHz": 8.38, "highest_NQR_line_MHz": 2.51}, "O10": {"Vzz_1e21_V_per_m2": 13.6, "asymmetry": 0.03, "isotope": "17O", "quadrupole_coupling_size_MHz": 8.41, "highest_NQR_line_MHz": 2.52}, "O11": {"Vzz_1e21_V_per_m2": 13.6, "asymmetry": 0.06, "isotope": "17O", "quadrupole_coupling_size_MHz": 8.4, "highest_NQR_line_MHz": 2.52}, "O12": {"Vzz_1e21_V_per_m2": 13.6, "asymmetry": 0.04, "isotope": "17O", "quadrupole_coupling_size_MHz": 8.43, "highest_NQR_line_MHz": 2.53}}}, "structure": {"cell": {"a": 10.099, "b": 10.324, "c": 10.506}, "sites": [["K", "4a", 0.0622, 0.0234, 0.0635], ["K", "4a", 0.1891, 0.3306, 0.6873], ["Ca", "4a", 0.0737, 0.8982, 0.4061], ["Ca", "4a", 0.1785, 0.6974, 0.8393], ["S", "4a", 0.0195, 0.2044, 0.3705], ["S", "4a", 0.1302, 0.0016, 0.7168], ["S", "4a", 0.2445, 0.6073, 0.5036], ["O", "4a", 0.0259, 0.0949, 0.6833], ["O", "4a", 0.0297, 0.5806, 0.1832], ["O", "4a", 0.0412, 0.3007, 0.2679], ["O", "4a", 0.079, 0.9065, 0.8107], ["O", "4a", 0.0791, 0.7559, 0.0388], ["O", "4a", 0.1189, 0.3455, 0.9844], ["O", "4a", 0.1484, 0.1803, 0.434], ["O", "4a", 0.1529, 0.6904, 0.43], ["O", "4a", 0.1765, 0.9302, 0.6028], ["O", "4a", 0.2068, 0.6067, 0.639], ["O", "4a", 0.2311, 0.4729, 0.4545], ["O", "4a", 0.2441, 0.0729, 0.7721]], "relaxed_in": "r²SCAN", "starting_structure": "a calculated one from the Materials Project"}, "ground_state": {"method": "r²SCAN", "program": "dft", "energy_above_hull_meV_per_atom": 6, "magnetic_order": "none"}, "notes_on_the_results": {"notes": ["Where the asymmetry is near 1, Vzz's sign and axis say little."]}, "run_times": {"this_property": ["r²SCAN single point with electric field gradients (76 atoms, 36 k-points): 1.9 min on 16 vCPUs (Intel Xeon)."]}}